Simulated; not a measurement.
{"reaction": "Se(iPr)2 → Se(iPr) + iPr", "what": "Loss of iPr from diisopropylselenium as a radical, in the gas", "ligands": {"iPr": "isopropyl"}, "about": "Each species is calculated as one uncharged molecule in vacuum, in its lowest form found, whatever its form in a real solid, liquid or vapour. Molecules are chosen to fill series, and some have never been made.", "series": ["Loss of iPr from M(iPr)2 as a radical, in the gas", "Loss of X from SeX2 as a radical, in the gas", "Loss of iPr from Se(iPr)Z as a radical, in the gas"], "method": {"program": "The DFT code, in Gaussian basis sets, with all electrons and scalar relativity (X2C).", "structures": "Shapes, conformers and spins were searched with the learned potential OrbMol-v2. The lowest few of each spin were then relaxed in PBE0-D3(BJ), which also gave the harmonic vibrations. That used x2c-TZVPPall on C and H, and the energies' basis on other atoms.", "energies": "Single points on those structures, each with a search for lower electronic states, in x2c-TZVPPall (quadruple zeta from K on) with added diffuse functions, and with no counterpoise correction. Open shells are unrestricted, and so is a singlet where that lowers it. Each species has the spin that is lowest in ωB97M-V, which is the main method. ωB97M(2) is a double hybrid.", "CCSD(T)": "On restricted Hartree–Fock orbitals, in x2c-TZVPPall, plus MP2's change on going to x2c-QZVPPall with added diffuse functions. Hf to Hg instead have cc-pwCVTZ-PP and cc-pwCVQZ-PP, with core potentials. The valence is correlated, with any shells just under it, and the rest is frozen. It isn't extrapolated to a complete basis.", "thermal_terms": "An ideal gas at 1 bar, of rigid rotors with PBE0-D3(BJ)'s unscaled harmonic vibrations. The entropy of modes under about 100 cm⁻¹ is damped by Grimme's formula. Only one conformer counts, so entropies and free energies of floppy molecules are rough. All the methods share these terms, and the spin–orbit shift.", "charges_and_bond_orders": "Intrinsic charges and spin populations come from the DFT code's own form of intrinsic atomic orbitals, and bond orders are Wiberg–Mayer indices in similar orbitals.", "spin_orbit_coupling": "Only degenerate radicals' first-order lowering is counted, from their PBE0 orbitals, or for a free atom from the DFT code's built-in PBE atom."}, "check_against_measurements": "On 36 measured main-group bond enthalpies (nearly all to H, halogens or alkyls, and none of them to Ga or In), ωB97M-V is off by a mean of 10 kJ/mol (3.1%), and passes the marks that were set beforehand. Its changes between like molecules are 18% off, and 40 of the 40 clear ones have the right sign. The other methods' mean errors are PBE0-D3(BJ) 4.7% on 39, r²SCAN-D4 5.4% on 39, ωB97M(2) 3.3%, CCSD(T) 3.3% on 38. Cases that the two ωB97M functionals were probably fitted to don't count for those.", "check_of_the_search": "Of 139 random reactions that were searched again, with 2.5 times the effort and other random starts, 0 of 263 species and 2 of 32 saddles came out over 4 kJ/mol lower. The largest fall in a barrier was 41 kJ/mol (13%). The reaction enthalpies moved by a mean of 0.1 kJ/mol (0.04%). That leaves out 1 whose repeat hadn't ended.", "products_less_reactants": {"enthalpy_at_298_K_kJ_per_mol": {"ωB97M-V": 258.9, "PBE0-D3(BJ)": 253.9, "r²SCAN-D4": 239.9, "ωB97M(2)": 272.5, "CCSD(T)": 269.3}, "agreement": "The 5 values agree on its sign. They span 33 kJ/mol, or 13% of ωB97M-V's.", "its_parts_kJ_per_mol": {"ωB97M-V electronic energy": 273.9, "spin–orbit shift": 0.0, "PBE0-D3(BJ) zero-point energy": -18.8, "heating to 298 K": 3.8}, "PBE0-D3(BJ)_entropy_at_298_K_J_per_mol_K": 204, "ωB97M-V_Gibbs_energy_at_1_bar_kJ_per_mol": {"298 K": 198, "500 K": 156, "700 K": 114}, "D3(BJ)_dispersion's_part_of_PBE0's_value_kJ_per_mol": 15.5}, "the_broken_bond_in_PBE0-D3(BJ)": {"ligand": "iPr", "distances_Å": {"Se–C": 1.965}, "bond_order": 0.96, "relaxed_force_constant_N_per_m": 232, "ligand's_intrinsic_charge_e": -0.04, "ligand's_Bader_charge_e": -0.05, "electronic_energy_to_part_the_unrelaxed_fragments_kJ_per_mol": 298, "their_relaxation_afterwards_kJ_per_mol": {"the rest": 0, "the ligand": -29}}, "ceilings_on_the_rate": {"method": "A rough ceiling, as no path was searched: the equilibrium constant, times the rate at which the two products would rejoin if every collision of hard spheres 5 Å across did so, and at most kT/h. A barrier to rejoining, a change of spin or the need to line up makes the real rate lower, perhaps by powers of ten. It's the forward rate alone, in the high-pressure limit, so a small molecule at a reactor's pressure can be far slower, and a surface far faster. The rates aren't checked against measurements, and an error of 10 kJ/mol changes one 8-fold at 300 °C. The methods share their entropies, whose error can be tenfold too, and isn't in the spread.", "200 °C": {"log10_of_the_rate_per_s": {"ωB97M-V": -8.0, "PBE0-D3(BJ)": -7.4, "r²SCAN-D4": -5.9, "ωB97M(2)": -9.5, "CCSD(T)": -9.1}, "spread_across_methods_in_powers_of_ten": 3.6, "in_ωB97M-V": {"set_by": "the products' parting", "ΔH_kJ_per_mol": 258, "log10_of_the_prefactor_of_exp(−ΔH/RT)_per_s": 20.5}}, "300 °C": {"log10_of_the_rate_per_s": {"ωB97M-V": -3.0, "PBE0-D3(BJ)": -2.5, "r²SCAN-D4": -1.3, "ωB97M(2)": -4.2, "CCSD(T)": -3.9}, "spread_across_methods_in_powers_of_ten": 3.0, "in_ωB97M-V": {"set_by": "the products' parting", "ΔH_kJ_per_mol": 257, "log10_of_the_prefactor_of_exp(−ΔH/RT)_per_s": 20.5}}, "400 °C": {"log10_of_the_rate_per_s": {"ωB97M-V": 0.5, "PBE0-D3(BJ)": 0.9, "r²SCAN-D4": 2.0, "ωB97M(2)": -0.6, "CCSD(T)": -0.3}, "spread_across_methods_in_powers_of_ten": 2.5, "in_ωB97M-V": {"set_by": "the products' parting", "ΔH_kJ_per_mol": 257, "log10_of_the_prefactor_of_exp(−ΔH/RT)_per_s": 20.4}}}, "species": [{"species": "Se(iPr)2", "name": "diisopropylselenium", "formula": "C6H14Se", "spin": "singlet", "starts_relaxed": {"by the learned potential": 32, "by DFT, until clearly higher": 2}, "in_PBE0-D3(BJ)": {"bonds_to_the_centre": [{"ligand": "iPr", "count": 2, "distances_Å": {"Se–C": 1.965}, "bond_order": 0.96, "relaxed_force_constant_N_per_m": 232, "ligand's_intrinsic_charge_e": -0.04}], "angles_degrees": {"C–Se–C": [101]}, "centre's_charge_e": {"intrinsic": 0.07, "Bader": 0.1}, "dipole_moment_D": 1.63, "highest_filled_level_eV": -5.92, "orbital_gap_eV": 5.71, "zero_point_energy_kJ_per_mol": 494.2, "entropy_at_298_K_J_per_mol_K": 408, "strongest_harmonic_infrared_bands_[cm⁻¹,km/mol]": [[1180, 35], [1243, 55], [3038, 122], [3111, 80], [3130, 77]], "atoms_Å": "Se 0.000 0.000 0.000; C 1.042 0.199 2.595; C -0.159 0.713 1.824; C -0.247 2.223 1.844; H 0.984 0.523 3.637; H 1.971 0.590 2.174; H 1.094 -0.891 2.581; H -1.068 0.278 2.243; H -1.123 2.592 1.309; H -0.316 2.581 2.876; H 0.641 2.667 1.388; C -1.613 0.283 -2.275; C -1.601 0.771 -0.839; C -2.869 0.402 -0.100; H -1.717 -0.803 -2.316; H -0.699 0.559 -2.802; H -2.459 0.721 -2.811; H -1.460 1.853 -0.828; H -2.869 0.772 0.926; H -2.996 -0.681 -0.069; H -3.737 0.835 -0.606"}}, {"species": "Se(iPr)", "name": "isopropylselenium", "formula": "C3H7Se", "spin": "doublet", "⟨S²⟩_in_ωB97M-V": 0.753, "starts_relaxed": {"by the learned potential": 16, "by DFT, until clearly higher": 1}, "in_PBE0-D3(BJ)": {"bonds_to_the_centre": [{"ligand": "iPr", "count": 1, "distances_Å": {"Se–C": 1.957}, "bond_order": 0.98, "relaxed_force_constant_N_per_m": 226, "ligand's_intrinsic_charge_e": 0.0}], "centre's_charge_e": {"intrinsic": 0.0, "Bader": 0.01}, "centre's_intrinsic_spin_population": 0.99, "dipole_moment_D": 1.81, "highest_filled_level_eV": -6.22, "orbital_gap_eV": 2.53, "zero_point_energy_kJ_per_mol": 244.4, "entropy_at_298_K_J_per_mol_K": 325, "strongest_harmonic_infrared_bands_[cm⁻¹,km/mol]": [[1177, 13], [1247, 30], [3036, 49], [3111, 30], [3134, 34]], "atoms_Å": "Se 0.000 0.000 0.000; C -0.800 2.756 -0.069; C -1.122 1.430 -0.727; C -0.899 1.463 -2.230; H -1.458 3.535 -0.467; H 0.234 3.046 -0.265; H -0.943 2.720 1.012; H -2.154 1.145 -0.518; H -1.544 2.225 -2.676; H 0.137 1.716 -2.464; H -1.134 0.506 -2.699"}}, {"species": "iPr", "name": "isopropyl radical", "formula": "C3H7", "smiles": "C[CH]C", "spin": "doublet", "⟨S²⟩_in_ωB97M-V": 0.754}], "run_times": ["search over shapes, conformers and spins, with the learned potential OrbMol-v2, 3 runs (10 to 21 atoms): 12 to 159 s each on 4 vCPUs (AMD EPYC, Intel Xeon).", "PBE0-D3(BJ) relaxations and vibrations, in the DFT code (21 atoms): 166 s on 8 vCPUs (AMD EPYC).", "single points in four functionals, with PBE0's charges and bond orders, in the DFT code (21 atoms): 115 s on 8 vCPUs (AMD EPYC).", "PBE0-D3(BJ) relaxations and vibrations, in the DFT code, 2 runs (10 to 11 atoms): 15 to 154 s each on 4 vCPUs (AMD EPYC).", "single points in four functionals, with PBE0's charges and bond orders, in the DFT code, 2 runs (10 to 11 atoms): 28 to 171 s each on 4 vCPUs (AMD EPYC).", "CCSD(T) in a triple-zeta basis, and MP2 in a quadruple-zeta one, in the DFT code, 2 runs (11 to 21 atoms): 139 to 478 s each on 16 vCPUs (AMD EPYC).", "CCSD(T) in a triple-zeta basis, and MP2 in a quadruple-zeta one, in the DFT code (10 atoms): 24 s on 8 vCPUs (AMD EPYC).", "PBE0-D3(BJ) single points of the two unrelaxed fragments, in the DFT code (11 atoms): 14 s on 4 vCPUs (AMD EPYC)."]}